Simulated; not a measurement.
{"formula": "LaIr2GaSi", "space_group": "I4mm", "property": "band gap", "method": {"name": "HSE06, without phonons or spin–orbit coupling", "program": "dft", "known_error": "In our tests HSE06 closed several narrow gaps, of up to 0.3 eV, and an optical one of 0.75 eV. A zero can also be false where the real crystal has a lower symmetry."}, "structure": {"cell": {"a": 4.199, "c": 10.353}, "sites": [["La", "2a", 0, 0, 0], ["Ir", "4b", 0, 0.5, 0.2429], ["Ga", "2a", 0, 0, 0.3761], ["Si", "2a", 0, 0, 0.6351]], "relaxed_in": "r²SCAN", "starting_structure": "a calculated one from the Open Quantum Materials Database"}, "values": {"band_gap_eV": 0.0, "band_gap_with_spin_orbit_eV": null}, "ground_state": {"method": "r²SCAN", "program": "dft", "energy_above_hull_meV_per_atom": 8, "band_gap_eV": 0.0, "band_gap_with_spin_orbit_eV": 0.0, "magnetic_order": "none"}, "notes_on_the_results": {"notes": ["HSE06 with spin–orbit coupling wasn't run, since so plain a metal would have no gap with it either.", "The remaining notes are on the crystal's structure and ground state.", "The crystal lies 8 meV per atom above another structure of this formula, one from OQMD in space group P4/nmm."]}, "run_times": {"this_property": ["HSE06 single point with band energies (5 atoms, 243 k-points, bands at 7 k-points): 22 s on 16 vCPUs (AMD EPYC)."]}}